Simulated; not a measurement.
{"formula": "Sc2IrGe2", "space_group": "P4/mbm", "property": "optical response and colour of a metal", "method": {"name": "r²SCAN", "program": "dft", "known_error": "In our tests on 21 metals, its reflectance near 633 nm missed the measured one by 4 percentage points in the median, but by 19 to 28 in copper, TiN and AuAl₂, and in an earlier test by 38 in VN."}, "notes": ["The spectrum is that of independent particles, without local fields or spin–orbit coupling. The free electrons' damping isn't calculated, but taken as 0.1 eV. The transitions between bands are smeared by 0.1 eV, and their lifetimes, which would smooth peaks and dips, are left out.", "A reflectance is a flat surface's at normal incidence, and the colour is that of its mirror reflection in daylight. They and ε are means over polarisations. The film is free-standing and has that mean ε, and the sunlight is AM1.5G. The sphere is far smaller than the wavelength, and a value for a range is a mean over photon energy. The dip is the lowest clear local minimum from 390 to 750 nm, and its place is only rough.", "The lowest plasmon is taken as the first energy at which ε₁ rises through zero with an ε₂ under 2, or under 5 if that zero is sharp. The strongest peak of energy loss can lie far higher. Over 8 eV ε₁ often grazes zero, so the plasmon can be many eV wide, and another zero could have counted. Its energy hasn't been tested against measurement."], "structure": {"cell": {"a": 6.457, "c": 4.152}, "sites": [["Sc", "4g", 0.1722, 0.6722, 0], ["Ir", "2b", 0, 0, 0.5], ["Ge", "4h", 0.3633, 0.8633, 0.5]], "relaxed_in": "r²SCAN", "starting_structure": "a calculated one from the Alexandria database"}, "values": {"unscreened_plasma_energy_of_free_electrons_eV": 3.3, "least_unscreened_plasma_energy_over_polarisations_eV": 2.91, "polarisation_of_plasmon_and_onset": "along c", "lowest_plasmon_eV": 16.36, "interband_onset_eV": null, "reflectance_percent": {"450 nm": 45, "550 nm": 43, "633 nm": 44, "650 nm": 44}, "permittivity_at_633_nm": {"ε1": 12, "ε2": 13}, "dip_in_reflectance": {"wavelength_nm": 510, "reflectance_percent": 41}, "interband_ε2": {"0.5 eV": 30, "0.75 eV": 22, "1 eV": 15, "1.25 eV": 14, "1.5 eV": 11, "2 eV": 14, "3 eV": 19, "5 eV": 11}, "colour_CIELAB": {"L*": 72, "a*": 3, "b*": -2, "C*": 4}, "sunlight_absorbed_by_an_opaque_piece_percent": 53, "daylight_through_a_10_nm_film_percent": 28, "width_of_hyperbolic_range_eV": 0.0, "absorption_of_a_small_sphere_in_water_um2_per_um3": {"400 to 700 nm": 11, "700 to 1350 nm": 6.1}, "mean_interband_ε2_from_800_to_2500_nm": 18}, "ground_state": {"method": "r²SCAN", "program": "dft", "energy_above_hull_meV_per_atom": 9, "magnetic_order": "none"}, "notes_on_the_results": {"notes": ["The free electrons' plasma energy is 3.30 eV (2.9 across c and 4.0 along c). The plasmon is given for light polarised along c, where the crystal conducts best. That polarisation's ε₁ first rises through zero at 1.02 eV, but with an ε₂ of 17 that is too damped to count as a plasmon. The lowest zero that is sharp, or has little loss, is the plasmon at 16.36 eV.", "Up to 8 eV, the mean ε₂ of the transitions between bands has local peaks of 31 at 0.5 eV and 21 at 2.9 eV. For light polarised along c, the ε₂ of the transitions between bands is already over 1 at 0.3 eV, the lowest energy that is looked at, so no onset is given. A clear window, in which it stays under 1 just above the plasmon, is looked for only where the plasmon lies under 5 eV.", "At 633 nm, depending on the polarisation, it reflects 46% across c and 40% along c, a contrast of 6 points.", "The absorption of a small sphere of it in water has no strong, clear peak between 0.5 and 5 eV, but rises to 44 μm² per μm³ by 5 eV. The sphere's plasmon needs ε₁ near −3.5 and a small ε₂.", "From 1.26 eV to 1.88 eV, ε₁ is negative for one polarisation and positive for another, and that is the widest of several such stretches. But to count as hyperbolic it has to be larger in size than ε₂ in both, and no such range is 0.05 eV wide. Within that stretch it comes nearest at 1.44 eV, where ε is 14 + 9.1i across c and −4.6 + 17i along c."]}, "run_times": {"this_property": ["r²SCAN single point with independent-particle optics (10 atoms, 350 k-points, 175-point k-mesh for the optics, 151 bands, k·p interpolation between the k-points): 76 s on 4 vCPUs (AMD EPYC)."]}}